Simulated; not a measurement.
{"series": "ZrO2 with 2 X on cation sites and 1 anion vacancy, in a cell of 32 formula units, stress-free", "what_changes": "the element X", "about": "These values are gathered from the members' own records, and the series may have further members that aren't given here. A pair of members is compared in the methods that have both. The methods disagree on it if two put it in opposite orders, each by more than any stated margin, and it's otherwise too close to tell if one is within that margin. Signs are counted likewise. A percentage is null where the mean size is within the margin. Agreement between methods doesn't show that they're right.", "quantities": [{"quantity": "the monoclinic (P2₁/c) phase's energy over the polar phase's, in meV per formula unit", "methods_and_checks": ["DFT, from structures that the learned potential PET-MAD proposed. Each semilocal functional has its own relaxations, and any other method is a single point on those of r²SCAN+rVV10. The nearest checks against measurements follow, for r²SCAN+rVV10. The tetragonal phase's energy over the monoclinic's at 0 K, against the heats of that change in hot HfO2 and ZrO2: 28% too high on 2 values (mark 30%); the change is 98% off. This missed our marks. Whether the dopants with which one lab found a high remanent polarisation (Y, La, Sr, Ba, Nd, Sm and Er) favour polar over monoclinic HfO2, at 6.25%, more than those with a low one (Al, Ga, In, Mg, Co and Ni): 42 of 42 pairs go the right way. This met our marks. The order within either group wasn't tested. Which way HfO2's phases move with more Y, Sr, Ba, Mg or Ce, against experiment: 5 of 6 go the right way. This met our marks. The wrong one is Mg's."], "members": [{"member": "Al", "r²SCAN+rVV10": -27.0, "r²SCAN": -43.3, "PBEsol": -45.3, "LDA": -30.7, "HSE06": -58.2}, {"member": "Y", "r²SCAN+rVV10": -25.3, "r²SCAN": -42.3, "PBEsol": -43.8, "LDA": -29.2, "HSE06": -56.9}, {"member": "La", "r²SCAN+rVV10": -9.7, "r²SCAN": -23.6, "PBEsol": -26.5, "LDA": -13.7, "HSE06": -33.6}, {"member": "Gd", "r²SCAN+rVV10": -22.0, "r²SCAN": -38.8, "PBEsol": -40.8, "LDA": -26.5, "HSE06": -52.3}, {"member": "Ga", "r²SCAN+rVV10": -27.7, "r²SCAN": -44.0, "PBEsol": -45.5, "LDA": -30.8, "HSE06": -58.5}, {"member": "Sc", "r²SCAN+rVV10": -35.2, "r²SCAN": -50.8, "PBEsol": -52.3, "LDA": -39.4, "HSE06": -63.8}, {"member": "B", "r²SCAN+rVV10": -44.9, "r²SCAN": -61.6, "PBEsol": -62.6, "LDA": -50.0, "HSE06": -77.3}, {"member": "In", "r²SCAN+rVV10": -32.4, "r²SCAN": -47.9, "PBEsol": -48.5, "LDA": -35.7, "HSE06": -60.2}, {"member": "Nd", "r²SCAN+rVV10": -13.6, "r²SCAN": -28.4, "PBEsol": -31.5, "LDA": -18.4, "HSE06": -39.4}, {"member": "Sm", "r²SCAN+rVV10": -18.3, "r²SCAN": -36.1, "PBEsol": -38.4, "LDA": -23.4, "HSE06": -51.4}, {"member": "Dy", "r²SCAN+rVV10": -24.9, "r²SCAN": -42.0, "PBEsol": -43.4, "LDA": -29.0, "HSE06": -55.6}, {"member": "Er", "r²SCAN+rVV10": -26.7, "r²SCAN": -43.5, "PBEsol": -44.8, "LDA": -30.5, "HSE06": -57.5}, {"member": "Yb", "r²SCAN+rVV10": -28.5, "r²SCAN": -44.0, "PBEsol": -45.8, "LDA": -33.0, "HSE06": -55.5}, {"member": "Lu", "r²SCAN+rVV10": -29.8, "r²SCAN": -45.3, "PBEsol": -47.1, "LDA": -34.4, "HSE06": -56.8}, {"member": "Sb", "r²SCAN+rVV10": -19.0, "r²SCAN": -34.6, "PBEsol": -37.8, "LDA": -25.4, "HSE06": -46.8}, {"member": "Bi", "r²SCAN+rVV10": -16.7, "r²SCAN": -30.9, "PBEsol": -33.8, "LDA": -21.8, "HSE06": -41.1}, {"member": "Cr", "r²SCAN+rVV10": -31.6, "r²SCAN": -48.5, "PBEsol": -49.1, "LDA": -36.1, "HSE06": -63.9}, {"member": "Fe", "r²SCAN+rVV10": -36.8, "r²SCAN": -52.9, "PBEsol": -54.1, "LDA": -40.4, "HSE06": -65.8}, {"member": "Pr", "r²SCAN+rVV10": -12.1, "r²SCAN": -26.7, "PBEsol": -29.6, "LDA": -16.6, "HSE06": -37.2}, {"member": "Eu", "r²SCAN+rVV10": -20.3, "r²SCAN": -37.2, "PBEsol": -39.3, "LDA": -24.8, "HSE06": -50.9}, {"member": "Tb", "r²SCAN+rVV10": -23.5, "r²SCAN": -40.2, "PBEsol": -42.1, "LDA": -28.1, "HSE06": -53.5}, {"member": "Ho", "r²SCAN+rVV10": -25.8, "r²SCAN": -42.8, "PBEsol": -44.2, "LDA": -29.9, "HSE06": -57.0}, {"member": "Tm", "r²SCAN+rVV10": -27.4, "r²SCAN": -42.9, "PBEsol": -44.9, "LDA": -32.0, "HSE06": -54.4}], "agreement": {"margin": 2.0, "all methods": {"on_each_member's_sign": {"agree": 23, "disagree": 0}, "on_each_pair's_order": {"agree": 195, "disagree": 4, "too_close_to_tell": 54}}, "r²SCAN against r²SCAN+rVV10": {"on_each_member's_sign": {"agree": 23, "disagree": 0}, "on_each_pair's_order": {"agree": 209, "disagree": 0, "too_close_to_tell": 44}, "mean_difference": -16.0, "mean_absolute_difference_as_percent_of_the_mean_size": 63.7, "mean_absolute_difference_in_changes_between_members_as_percent_of_their_mean_size": 12.3}, "PBEsol against r²SCAN+rVV10": {"on_each_member's_sign": {"agree": 23, "disagree": 0}, "on_each_pair's_order": {"agree": 211, "disagree": 0, "too_close_to_tell": 42}, "mean_difference": -17.9, "mean_absolute_difference_as_percent_of_the_mean_size": 71.1, "mean_absolute_difference_in_changes_between_members_as_percent_of_their_mean_size": 10.4}, "LDA against r²SCAN+rVV10": {"on_each_member's_sign": {"agree": 23, "disagree": 0}, "on_each_pair's_order": {"agree": 214, "disagree": 0, "too_close_to_tell": 39}, "mean_difference": -4.37, "mean_absolute_difference_as_percent_of_the_mean_size": 17.4, "mean_absolute_difference_in_changes_between_members_as_percent_of_their_mean_size": 8.1}, "HSE06 against r²SCAN+rVV10": {"on_each_member's_sign": {"agree": 23, "disagree": 0}, "on_each_pair's_order": {"agree": 200, "disagree": 1, "too_close_to_tell": 52}, "mean_difference": -29.1, "mean_absolute_difference_as_percent_of_the_mean_size": 115.4, "mean_absolute_difference_in_changes_between_members_as_percent_of_their_mean_size": 32.9}}}, {"quantity": "the tetragonal (P4₂/nmc) phase's energy over the polar phase's, in meV per formula unit", "methods_and_checks": ["DFT, from structures that the learned potential PET-MAD proposed. Each semilocal functional has its own relaxations, and any other method is a single point on those of r²SCAN+rVV10. The nearest checks against measurements follow, for r²SCAN+rVV10. The tetragonal phase's energy over the monoclinic's at 0 K, against the heats of that change in hot HfO2 and ZrO2: 28% too high on 2 values (mark 30%); the change is 98% off. This missed our marks. Whether the dopants with which one lab found a high remanent polarisation (Y, La, Sr, Ba, Nd, Sm and Er) favour polar over monoclinic HfO2, at 6.25%, more than those with a low one (Al, Ga, In, Mg, Co and Ni): 42 of 42 pairs go the right way. This met our marks. The order within either group wasn't tested. Which way HfO2's phases move with more Y, Sr, Ba, Mg or Ce, against experiment: 5 of 6 go the right way. This met our marks. The wrong one is Mg's."], "members": [{"member": "Al", "r²SCAN+rVV10": -1.9, "r²SCAN": 1.7, "PBEsol": 0.0, "LDA": -14.0, "HSE06": 3.8}, {"member": "Y", "r²SCAN+rVV10": -2.8, "r²SCAN": 3.9, "PBEsol": -2.4, "LDA": -22.9, "HSE06": 4.4}, {"member": "La", "r²SCAN+rVV10": 0.3, "r²SCAN": 4.1, "PBEsol": -0.4, "LDA": -16.0, "HSE06": 4.1}, {"member": "Gd", "r²SCAN+rVV10": -2.6, "r²SCAN": 4.5, "PBEsol": -2.2, "LDA": -22.9, "HSE06": 5.7}, {"member": "Ga", "r²SCAN+rVV10": -5.0, "r²SCAN": -0.4, "PBEsol": -4.0, "LDA": -19.9, "HSE06": 1.4}, {"member": "Sc", "r²SCAN+rVV10": 9.7, "r²SCAN": 15.8, "PBEsol": 10.0, "LDA": -8.9, "HSE06": 16.8}, {"member": "B", "note": "Its own record lists a doubt. The cell that is listed as tetragonal is so only on average. It has distorted with the cell's own period, and only 30% of the Hf and Zr that could have eight bonds keep them. An undistorted tetragonal phase would lie higher.", "r²SCAN+rVV10": -26.7, "r²SCAN": -23.8, "PBEsol": -23.1, "LDA": -33.9, "HSE06": -23.9}, {"member": "In", "r²SCAN+rVV10": 12.4, "r²SCAN": 17.6, "PBEsol": 12.8, "LDA": -3.7, "HSE06": 19.2}, {"member": "Nd", "r²SCAN+rVV10": -0.5, "r²SCAN": 4.4, "PBEsol": -2.4, "LDA": -21.0, "HSE06": 4.3}, {"member": "Sm", "r²SCAN+rVV10": -2.0, "r²SCAN": 4.2, "PBEsol": -2.5, "LDA": -22.6, "HSE06": 4.5}, {"member": "Dy", "r²SCAN+rVV10": -3.1, "r²SCAN": 3.6, "PBEsol": -2.6, "LDA": -22.9, "HSE06": 4.2}, {"member": "Er", "r²SCAN+rVV10": -2.3, "r²SCAN": 4.5, "PBEsol": -1.6, "LDA": -21.8, "HSE06": 4.9}, {"member": "Yb", "r²SCAN+rVV10": -0.9, "r²SCAN": 5.9, "PBEsol": -0.1, "LDA": -20.1, "HSE06": 6.3}, {"member": "Lu", "r²SCAN+rVV10": 1.8, "r²SCAN": 8.5, "PBEsol": 2.6, "LDA": -17.1, "HSE06": 8.3}, {"member": "Sb", "r²SCAN+rVV10": 3.6, "r²SCAN": 5.8, "PBEsol": 5.1, "LDA": -9.6, "HSE06": 4.9}, {"member": "Bi", "r²SCAN+rVV10": 9.8, "r²SCAN": 13.7, "PBEsol": 9.9, "LDA": -5.3, "HSE06": 15.1}, {"member": "Cr", "r²SCAN+rVV10": 24.9, "r²SCAN": 26.3, "PBEsol": 23.7, "LDA": 11.3, "HSE06": 25.8}, {"member": "Fe", "r²SCAN+rVV10": 5.9, "r²SCAN": 9.3, "PBEsol": 4.5, "LDA": -10.7, "HSE06": 11.0}, {"member": "Pr", "r²SCAN+rVV10": 0.0, "r²SCAN": 4.2, "PBEsol": -0.5, "LDA": -16.9, "HSE06": 4.1}, {"member": "Eu", "r²SCAN+rVV10": -2.2, "r²SCAN": 4.8, "PBEsol": -1.8, "LDA": -22.3, "HSE06": 6.2}, {"member": "Tb", "r²SCAN+rVV10": -3.0, "r²SCAN": 4.1, "PBEsol": -2.4, "LDA": -23.3, "HSE06": 5.4}, {"member": "Ho", "r²SCAN+rVV10": -2.8, "r²SCAN": 3.9, "PBEsol": -2.1, "LDA": -22.4, "HSE06": 4.5}, {"member": "Tm", "r²SCAN+rVV10": -1.7, "r²SCAN": 5.1, "PBEsol": -1.0, "LDA": -21.1, "HSE06": 5.4}], "agreement": {"margin": 2.0, "all methods": {"on_each_member's_sign": {"agree": 2, "disagree": 20, "too_close_to_tell": 1}, "on_each_pair's_order": {"agree": 126, "disagree": 25, "too_close_to_tell": 102}}, "r²SCAN against r²SCAN+rVV10": {"on_each_member's_sign": {"agree": 7, "disagree": 7, "too_close_to_tell": 9}, "on_each_pair's_order": {"agree": 144, "disagree": 0, "too_close_to_tell": 109}, "mean_difference": 5.25, "mean_absolute_difference_as_percent_of_the_mean_size": 95.9, "mean_absolute_difference_in_changes_between_members_as_percent_of_their_mean_size": 22.8}, "PBEsol against r²SCAN+rVV10": {"on_each_member's_sign": {"agree": 13, "disagree": 0, "too_close_to_tell": 10}, "on_each_pair's_order": {"agree": 154, "disagree": 0, "too_close_to_tell": 99}, "mean_difference": 0.374, "mean_absolute_difference_as_percent_of_the_mean_size": 16.7, "mean_absolute_difference_in_changes_between_members_as_percent_of_their_mean_size": 14.0}, "LDA against r²SCAN+rVV10": {"on_each_member's_sign": {"agree": 10, "disagree": 5, "too_close_to_tell": 8}, "on_each_pair's_order": {"agree": 160, "disagree": 6, "too_close_to_tell": 87}, "mean_difference": -17.3, "mean_absolute_difference_as_percent_of_the_mean_size": 316.8, "mean_absolute_difference_in_changes_between_members_as_percent_of_their_mean_size": 41.9}, "HSE06 against r²SCAN+rVV10": {"on_each_member's_sign": {"agree": 7, "disagree": 7, "too_close_to_tell": 9}, "on_each_pair's_order": {"agree": 142, "disagree": 2, "too_close_to_tell": 109}, "mean_difference": 5.89, "mean_absolute_difference_as_percent_of_the_mean_size": 107.6, "mean_absolute_difference_in_changes_between_members_as_percent_of_their_mean_size": 26.5}}}, {"quantity": "the polar phase's gap, in eV", "methods_and_checks": ["DFT, from structures that the learned potential PET-MAD proposed. Each semilocal functional has its own relaxations, and any other method is a single point on those of r²SCAN+rVV10. The gap counts a defect's level. The nearest checks against measurements follow. The HSE06 gap, against a film of Hf0.5Zr0.5O2: 6% too high on 1 value (mark 10%). This met our marks."], "members": [{"member": "Al", "r²SCAN+rVV10": 4.04, "r²SCAN": 4.06, "PBEsol": 3.59, "LDA": 3.6, "HSE06": 5.16}, {"member": "Y", "r²SCAN+rVV10": 3.73, "r²SCAN": 3.81, "PBEsol": 3.34, "LDA": 3.31, "HSE06": 4.83}, {"member": "La", "r²SCAN+rVV10": 3.84, "r²SCAN": 3.88, "PBEsol": 3.4, "LDA": 3.38, "HSE06": 4.91}, {"member": "Gd", "r²SCAN+rVV10": 3.96, "r²SCAN": 4.0, "PBEsol": 3.5, "LDA": 3.52, "HSE06": 5.05}, {"member": "Ga", "r²SCAN+rVV10": 4.02, "r²SCAN": 4.05, "PBEsol": 3.58, "LDA": 3.6, "HSE06": 5.14}, {"member": "Sc", "r²SCAN+rVV10": 3.79, "r²SCAN": 3.86, "PBEsol": 3.41, "LDA": 3.37, "HSE06": 4.92}, {"member": "B", "r²SCAN+rVV10": 4.06, "r²SCAN": 4.12, "PBEsol": 3.66, "LDA": 3.63, "HSE06": 5.24}, {"member": "In", "r²SCAN+rVV10": 3.84, "r²SCAN": 3.9, "PBEsol": 3.41, "LDA": 3.4, "HSE06": 4.95}, {"member": "Nd", "r²SCAN+rVV10": 3.75, "r²SCAN": 3.8, "PBEsol": 3.33, "LDA": 3.3, "HSE06": 4.82}, {"member": "Sm", "r²SCAN+rVV10": 3.72, "r²SCAN": 3.78, "PBEsol": 3.32, "LDA": 3.29, "HSE06": 4.8}, {"member": "Dy", "r²SCAN+rVV10": 3.72, "r²SCAN": 3.79, "PBEsol": 3.33, "LDA": 3.3, "HSE06": 4.82}, {"member": "Er", "r²SCAN+rVV10": 3.72, "r²SCAN": 3.8, "PBEsol": 3.33, "LDA": 3.31, "HSE06": 4.83}, {"member": "Yb", "r²SCAN+rVV10": 3.73, "r²SCAN": 3.81, "PBEsol": 3.34, "LDA": 3.31, "HSE06": 4.84}, {"member": "Lu", "r²SCAN+rVV10": 3.73, "r²SCAN": 3.81, "PBEsol": 3.34, "LDA": 3.3, "HSE06": 4.85}, {"member": "Sb", "r²SCAN+rVV10": 2.53, "r²SCAN": 2.59, "PBEsol": 2.21, "LDA": 2.13, "HSE06": 3.25}, {"member": "Bi", "r²SCAN+rVV10": 2.87, "r²SCAN": 2.96, "PBEsol": 2.53, "LDA": 2.46, "HSE06": 3.63}, {"member": "Cr", "r²SCAN+rVV10": 2.61, "r²SCAN": 2.57, "PBEsol": 1.53, "LDA": 1.41, "HSE06": 4.42}, {"member": "Fe", "r²SCAN+rVV10": 2.18, "r²SCAN": 2.19, "PBEsol": 1.17, "LDA": 0.91, "HSE06": 3.99}, {"member": "Pr", "r²SCAN+rVV10": 3.77, "r²SCAN": 3.82, "PBEsol": 3.34, "LDA": 3.32, "HSE06": 4.84}, {"member": "Eu", "r²SCAN+rVV10": 3.98, "r²SCAN": 4.02, "PBEsol": 3.52, "LDA": 3.55, "HSE06": 5.07}, {"member": "Tb", "r²SCAN+rVV10": 3.94, "r²SCAN": 3.98, "PBEsol": 3.49, "LDA": 3.49, "HSE06": 5.03}, {"member": "Ho", "r²SCAN+rVV10": 3.72, "r²SCAN": 3.79, "PBEsol": 3.33, "LDA": 3.3, "HSE06": 4.82}, {"member": "Tm", "r²SCAN+rVV10": 3.73, "r²SCAN": 3.8, "PBEsol": 3.34, "LDA": 3.31, "HSE06": 4.84}], "agreement": {"margin": 0.03, "all methods": {"on_each_member's_sign": {"agree": 23, "disagree": 0}, "on_each_pair's_order": {"agree": 193, "disagree": 4, "too_close_to_tell": 56}}, "r²SCAN against r²SCAN+rVV10": {"on_each_member's_sign": {"agree": 23, "disagree": 0}, "on_each_pair's_order": {"agree": 200, "disagree": 0, "too_close_to_tell": 53}, "mean_difference": 0.0526, "mean_absolute_difference_as_percent_of_the_mean_size": 1.6, "mean_absolute_difference_in_changes_between_members_as_percent_of_their_mean_size": 6.3}, "PBEsol against r²SCAN+rVV10": {"on_each_member's_sign": {"agree": 23, "disagree": 0}, "on_each_pair's_order": {"agree": 198, "disagree": 1, "too_close_to_tell": 54}, "mean_difference": -0.463, "mean_absolute_difference_as_percent_of_the_mean_size": 12.8, "mean_absolute_difference_in_changes_between_members_as_percent_of_their_mean_size": 28.8}, "LDA against r²SCAN+rVV10": {"on_each_member's_sign": {"agree": 23, "disagree": 0}, "on_each_pair's_order": {"agree": 198, "disagree": 1, "too_close_to_tell": 54}, "mean_difference": -0.499, "mean_absolute_difference_as_percent_of_the_mean_size": 13.8, "mean_absolute_difference_in_changes_between_members_as_percent_of_their_mean_size": 30.5}, "HSE06 against r²SCAN+rVV10": {"on_each_member's_sign": {"agree": 23, "disagree": 0}, "on_each_pair's_order": {"agree": 198, "disagree": 3, "too_close_to_tell": 52}, "mean_difference": 1.13, "mean_absolute_difference_as_percent_of_the_mean_size": 31.4, "mean_absolute_difference_in_changes_between_members_as_percent_of_their_mean_size": 40.3}}}, {"quantity": "the barrier to uniform reversal by the tetragonal structure, in meV per formula unit", "methods_and_checks": ["DFT, from structures that the learned potential PET-MAD proposed. Each semilocal functional has its own relaxations, and any other method is a single point on those of r²SCAN+rVV10. A barrier is its top over the starting state, so it leaves out the larger climb from any lower structure on the way. Barriers have no measured values. The nearest checks against measurements follow, for r²SCAN+rVV10. The steepest slope of a uniform reversal's energy against its polarisation, on the route where it's least, against the coercive fields along c of (111) HfO2 films with Ce, Y or Zr: 7.7 times as large on 5 values (mark 50%). This missed our marks. Films switch by nuclei and moving walls."], "members": [{"member": "Al", "note": "No value, as the reversed state relaxed to a structure nearer to the tetragonal phase."}, {"member": "Y", "r²SCAN+rVV10": 30.8, "r²SCAN": 30.8, "PBEsol": 30.2, "LDA": 26.2, "HSE06": 30.5}, {"member": "La", "r²SCAN+rVV10": 47.1, "r²SCAN": 47.7, "PBEsol": 43.0, "LDA": 37.6, "HSE06": 44.4}, {"member": "Gd", "r²SCAN+rVV10": 27.8, "r²SCAN": 27.2, "PBEsol": 27.9, "LDA": 26.6, "HSE06": 27.4}, {"member": "Ga", "note": "No value, as the reversed state relaxed to a structure nearer to the tetragonal phase."}, {"member": "Sc", "r²SCAN+rVV10": 29.8, "r²SCAN": 30.2, "PBEsol": 29.6, "LDA": 25.2, "HSE06": 30.2}, {"member": "B", "note": "Its own record lists a doubt. A force of 0.08 eV/Å is left in the top of the route by the tetragonal structure. In r²SCAN+rVV10 the band by the tetragonal structure turns sharply at its highest image, which thus wasn't climbing when the band ended. So that barrier is only that image's height, and may be no saddle's.", "r²SCAN+rVV10": 69.5, "r²SCAN": 66.4, "PBEsol": 65.1, "LDA": 61.3, "HSE06": 70.5}, {"member": "In", "r²SCAN+rVV10": 30.0, "r²SCAN": 30.2, "PBEsol": 29.9, "LDA": 26.4, "HSE06": 30.3}, {"member": "Nd", "r²SCAN+rVV10": 40.4, "r²SCAN": 39.9, "PBEsol": 37.6, "LDA": 35.9, "HSE06": 38.8}, {"member": "Sm", "r²SCAN+rVV10": 36.0, "r²SCAN": 35.6, "PBEsol": 34.1, "LDA": 30.2, "HSE06": 34.9}, {"member": "Dy", "r²SCAN+rVV10": 31.6, "r²SCAN": 31.5, "PBEsol": 30.8, "LDA": 26.8, "HSE06": 31.6}, {"member": "Er", "r²SCAN+rVV10": 30.5, "r²SCAN": 30.5, "PBEsol": 30.1, "LDA": 25.9, "HSE06": 30.6}, {"member": "Yb", "r²SCAN+rVV10": 29.7, "r²SCAN": 29.9, "PBEsol": 29.6, "LDA": 25.5, "HSE06": 30.1}, {"member": "Lu", "r²SCAN+rVV10": 29.9, "r²SCAN": 30.1, "PBEsol": 29.9, "LDA": 25.7, "HSE06": 30.3}, {"member": "Sb", "note": "Its own record lists a doubt. In LDA the band by the tetragonal structure settled on another way than in r²SCAN+rVV10, so its top (43.1 meV per formula unit) isn't counted as this route's barrier.", "r²SCAN+rVV10": 41.1, "r²SCAN": 42.6, "PBEsol": 40.7, "HSE06": 38.2}, {"member": "Bi", "r²SCAN+rVV10": 51.6, "r²SCAN": 50.9, "PBEsol": 48.5, "LDA": 44.0, "HSE06": 50.3}, {"member": "Cr", "note": "Its own record lists a doubt. In r²SCAN, the top of the route by the tetragonal structure didn't settle, so it has no value there. In r²SCAN the band by the tetragonal structure doubles back, so its top isn't counted as this route's barrier.", "r²SCAN+rVV10": 69.0, "PBEsol": 64.1, "LDA": 57.1, "HSE06": 63.5}, {"member": "Fe", "r²SCAN+rVV10": 34.3, "r²SCAN": 32.2, "PBEsol": 34.4, "LDA": 35.0, "HSE06": 31.5}, {"member": "Pr", "r²SCAN+rVV10": 42.4, "r²SCAN": 41.8, "PBEsol": 39.2, "LDA": 37.1, "HSE06": 40.5}, {"member": "Eu", "r²SCAN+rVV10": 28.3, "r²SCAN": 27.6, "PBEsol": 29.0, "LDA": 27.5, "HSE06": 27.8}, {"member": "Tb", "r²SCAN+rVV10": 27.3, "r²SCAN": 26.7, "PBEsol": 27.4, "LDA": 25.9, "HSE06": 27.1}, {"member": "Ho", "r²SCAN+rVV10": 31.0, "r²SCAN": 30.9, "PBEsol": 30.4, "LDA": 26.4, "HSE06": 31.0}, {"member": "Tm", "r²SCAN+rVV10": 30.0, "r²SCAN": 30.1, "PBEsol": 29.8, "LDA": 25.6, "HSE06": 30.3}], "agreement": {"margin": 2.0, "all methods": {"on_each_member's_sign": {"agree": 21, "disagree": 0}, "on_each_pair's_order": {"agree": 127, "disagree": 2, "too_close_to_tell": 81}}, "PBEsol against r²SCAN+rVV10": {"on_each_member's_sign": {"agree": 21, "disagree": 0}, "on_each_pair's_order": {"agree": 152, "disagree": 0, "too_close_to_tell": 58}, "mean_difference": -1.28, "mean_absolute_difference_as_percent_of_the_mean_size": 3.7, "mean_absolute_difference_in_changes_between_members_as_percent_of_their_mean_size": 15.0}, "HSE06 against r²SCAN+rVV10": {"on_each_member's_sign": {"agree": 21, "disagree": 0}, "on_each_pair's_order": {"agree": 150, "disagree": 0, "too_close_to_tell": 60}, "mean_difference": -0.871, "mean_absolute_difference_as_percent_of_the_mean_size": 3.1, "mean_absolute_difference_in_changes_between_members_as_percent_of_their_mean_size": 13.4}, "r²SCAN against r²SCAN+rVV10": {"on_each_member's_sign": {"agree": 20, "disagree": 0}, "on_each_pair's_order": {"agree": 134, "disagree": 0, "too_close_to_tell": 56}, "mean_difference": -0.315, "mean_absolute_difference_as_percent_of_the_mean_size": 1.8, "mean_absolute_difference_in_changes_between_members_as_percent_of_their_mean_size": 9.6}, "LDA against r²SCAN+rVV10": {"on_each_member's_sign": {"agree": 20, "disagree": 0}, "on_each_pair's_order": {"agree": 118, "disagree": 0, "too_close_to_tell": 72}, "mean_difference": -4.76, "mean_absolute_difference_as_percent_of_the_mean_size": 12.9, "mean_absolute_difference_in_changes_between_members_as_percent_of_their_mean_size": 25.8}}}, {"quantity": "the barrier to uniform reversal across the cation planes, in meV per formula unit", "methods_and_checks": ["DFT, from structures that the learned potential PET-MAD proposed. Each semilocal functional has its own relaxations, and any other method is a single point on those of r²SCAN+rVV10. A barrier is its top over the starting state, so it leaves out the larger climb from any lower structure on the way. Barriers have no measured values. The nearest checks against measurements follow, for r²SCAN+rVV10. The steepest slope of a uniform reversal's energy against its polarisation, on the route where it's least, against the coercive fields along c of (111) HfO2 films with Ce, Y or Zr: 7.7 times as large on 5 values (mark 50%). This missed our marks. Films switch by nuclei and moving walls."], "members": [{"member": "Al", "r²SCAN+rVV10": 126.6, "r²SCAN": 139.7, "PBEsol": 126.5, "LDA": 122.1, "HSE06": 158.0}, {"member": "Y", "r²SCAN+rVV10": 132.9, "r²SCAN": 144.4, "PBEsol": 136.3, "LDA": 134.1, "HSE06": 164.5}, {"member": "La", "r²SCAN+rVV10": 123.7, "r²SCAN": 134.5, "PBEsol": 126.4, "LDA": 124.5, "HSE06": 152.6}, {"member": "Gd", "r²SCAN+rVV10": 143.7, "r²SCAN": 155.9, "PBEsol": 146.6, "LDA": 144.0, "HSE06": 177.1}, {"member": "Ga", "r²SCAN+rVV10": 124.1, "r²SCAN": 137.4, "PBEsol": 126.0, "LDA": 122.0, "HSE06": 156.6}, {"member": "Sc", "r²SCAN+rVV10": 132.6, "r²SCAN": 143.2, "PBEsol": 135.2, "LDA": 133.3, "HSE06": 162.7}, {"member": "B", "note": "Its own record lists a doubt. In PBEsol the band across the cation planes settled on another way than in r²SCAN+rVV10, so its top (107.1 meV per formula unit) isn't counted as this route's barrier.", "r²SCAN+rVV10": 106.0, "r²SCAN": 115.1, "LDA": 106.1, "HSE06": 132.7}, {"member": "In", "r²SCAN+rVV10": 145.5, "r²SCAN": 155.3, "PBEsol": 147.4, "LDA": 147.2, "HSE06": 174.3}, {"member": "Nd", "r²SCAN+rVV10": 125.1, "r²SCAN": 136.1, "PBEsol": 127.9, "LDA": 126.1, "HSE06": 154.6}, {"member": "Sm", "r²SCAN+rVV10": 127.2, "r²SCAN": 138.4, "PBEsol": 130.3, "LDA": 128.4, "HSE06": 157.4}, {"member": "Dy", "r²SCAN+rVV10": 131.4, "r²SCAN": 143.1, "PBEsol": 134.9, "LDA": 132.8, "HSE06": 162.8}, {"member": "Er", "r²SCAN+rVV10": 133.2, "r²SCAN": 145.1, "PBEsol": 136.8, "LDA": 134.5, "HSE06": 165.3}, {"member": "Yb", "r²SCAN+rVV10": 134.9, "r²SCAN": 146.9, "PBEsol": 138.6, "LDA": 136.1, "HSE06": 167.4}, {"member": "Lu", "r²SCAN+rVV10": 136.0, "r²SCAN": 147.9, "PBEsol": 139.7, "LDA": 137.3, "HSE06": 168.3}, {"member": "Sb", "r²SCAN+rVV10": 131.3, "r²SCAN": 143.0, "PBEsol": 132.2, "LDA": 128.8, "HSE06": 162.2}, {"member": "Bi", "r²SCAN+rVV10": 126.7, "r²SCAN": 138.9, "PBEsol": 129.7, "LDA": 126.3, "HSE06": 158.4}, {"member": "Cr", "r²SCAN+rVV10": 167.3, "r²SCAN": 181.2, "PBEsol": 164.8, "LDA": 159.6, "HSE06": 201.3}, {"member": "Fe", "r²SCAN+rVV10": 116.1, "r²SCAN": 128.3, "PBEsol": 117.8, "LDA": 113.3, "HSE06": 148.6}, {"member": "Pr", "r²SCAN+rVV10": 124.1, "r²SCAN": 135.0, "PBEsol": 126.8, "LDA": 125.0, "HSE06": 153.3}, {"member": "Eu", "r²SCAN+rVV10": 144.1, "r²SCAN": 156.2, "PBEsol": 146.9, "LDA": 144.5, "HSE06": 177.4}, {"member": "Tb", "r²SCAN+rVV10": 143.2, "r²SCAN": 155.5, "PBEsol": 146.3, "LDA": 143.5, "HSE06": 176.9}, {"member": "Ho", "r²SCAN+rVV10": 132.4, "r²SCAN": 144.1, "PBEsol": 135.9, "LDA": 133.7, "HSE06": 164.0}, {"member": "Tm", "r²SCAN+rVV10": 134.1, "r²SCAN": 146.0, "PBEsol": 137.7, "LDA": 135.3, "HSE06": 166.3}], "agreement": {"margin": 2.0, "all methods": {"on_each_member's_sign": {"agree": 23, "disagree": 0}, "on_each_pair's_order": {"agree": 204, "disagree": 8, "too_close_to_tell": 41}}, "r²SCAN against r²SCAN+rVV10": {"on_each_member's_sign": {"agree": 23, "disagree": 0}, "on_each_pair's_order": {"agree": 210, "disagree": 0, "too_close_to_tell": 43}, "mean_difference": 11.7, "mean_absolute_difference_as_percent_of_the_mean_size": 8.8, "mean_absolute_difference_in_changes_between_members_as_percent_of_their_mean_size": 9.2}, "LDA against r²SCAN+rVV10": {"on_each_member's_sign": {"agree": 23, "disagree": 0}, "on_each_pair's_order": {"agree": 207, "disagree": 2, "too_close_to_tell": 44}, "mean_difference": -0.161, "mean_absolute_difference_as_percent_of_the_mean_size": 1.2, "mean_absolute_difference_in_changes_between_members_as_percent_of_their_mean_size": 17.3}, "HSE06 against r²SCAN+rVV10": {"on_each_member's_sign": {"agree": 23, "disagree": 0}, "on_each_pair's_order": {"agree": 209, "disagree": 1, "too_close_to_tell": 43}, "mean_difference": 31.3, "mean_absolute_difference_as_percent_of_the_mean_size": 23.7, "mean_absolute_difference_in_changes_between_members_as_percent_of_their_mean_size": 16.2}, "PBEsol against r²SCAN+rVV10": {"on_each_member's_sign": {"agree": 22, "disagree": 0}, "on_each_pair's_order": {"agree": 186, "disagree": 0, "too_close_to_tell": 45}, "mean_difference": 2.48, "mean_absolute_difference_as_percent_of_the_mean_size": 2.0, "mean_absolute_difference_in_changes_between_members_as_percent_of_their_mean_size": 12.6}}}, {"quantity": "the barrier on the lowest free path found, in meV per formula unit", "methods_and_checks": ["DFT, from structures that the learned potential PET-MAD proposed. Each semilocal functional has its own relaxations, and any other method is a single point on those of r²SCAN+rVV10. A barrier is its top over the starting state, so it leaves out the larger climb from any lower structure on the way. On a free path the rows of atoms needn't reverse in step, so its barrier depends on the cell's size. The main method is r²SCAN+rVV10. The other methods have only the saddle that is highest in the main one. Barriers have no measured values. The nearest checks against measurements follow, for r²SCAN+rVV10. The steepest slope of a uniform reversal's energy against its polarisation, on the route where it's least, against the coercive fields along c of (111) HfO2 films with Ce, Y or Zr: 7.7 times as large on 5 values (mark 50%). This missed our marks. Films switch by nuclei and moving walls."], "members": [{"member": "Al", "note": "Not every route had a reversed state to search towards.", "r²SCAN+rVV10": 23.9, "r²SCAN": 22.1, "PBEsol": 24.4, "LDA": 26.4, "HSE06": 22.1}, {"member": "Y", "r²SCAN+rVV10": 27.5, "r²SCAN": 27.8, "PBEsol": 26.8, "LDA": 22.5, "HSE06": 27.3}, {"member": "La", "r²SCAN+rVV10": 30.6, "r²SCAN": 29.1, "PBEsol": 28.1, "LDA": 25.3, "HSE06": 27.3}, {"member": "Gd", "r²SCAN+rVV10": 15.8, "r²SCAN": 16.0, "PBEsol": 16.1, "LDA": 13.9, "HSE06": 15.1}, {"member": "Ga", "note": "Not every route had a reversed state to search towards.", "r²SCAN+rVV10": 24.1, "r²SCAN": 22.1, "PBEsol": 24.3, "LDA": 26.4, "HSE06": 21.5}, {"member": "Sc", "note": "Its rows are in step at its top.", "r²SCAN+rVV10": 27.9, "r²SCAN": 28.6, "PBEsol": 27.7, "LDA": 22.7, "HSE06": 28.7}, {"member": "B", "note": "Not every route had a reversed state to search towards. Its own record lists a doubt. r²SCAN+rVV10 found no saddle near the free path's top, which was only relaxed across PET-MAD's path, and wasn't relaxed in other functionals.", "r²SCAN+rVV10": 61.7, "HSE06": 64.2}, {"member": "In", "r²SCAN+rVV10": 28.9, "r²SCAN": 29.3, "PBEsol": 28.7, "LDA": 24.5, "HSE06": 29.5}, {"member": "Nd", "r²SCAN+rVV10": 28.7, "r²SCAN": 27.8, "PBEsol": 27.2, "LDA": 24.2, "HSE06": 26.7}, {"member": "Sm", "r²SCAN+rVV10": 28.4, "r²SCAN": 27.7, "PBEsol": 27.5, "LDA": 24.4, "HSE06": 26.8}, {"member": "Dy", "r²SCAN+rVV10": 28.1, "r²SCAN": 28.3, "PBEsol": 27.4, "LDA": 23.1, "HSE06": 28.2}, {"member": "Er", "r²SCAN+rVV10": 27.1, "r²SCAN": 27.5, "PBEsol": 26.7, "LDA": 22.1, "HSE06": 27.5}, {"member": "Yb", "r²SCAN+rVV10": 26.6, "r²SCAN": 27.1, "PBEsol": 26.4, "LDA": 21.5, "HSE06": 27.2}, {"member": "Lu", "r²SCAN+rVV10": 27.0, "r²SCAN": 27.5, "PBEsol": 26.9, "LDA": 21.8, "HSE06": 27.5}, {"member": "Sb", "note": "Its own record lists a doubt. The structure found as the free path's top lies no higher than an end of its path in LDA (26.4 meV per formula unit), so it's no top there, and isn't given as a barrier.", "r²SCAN+rVV10": 34.8, "r²SCAN": 34.0, "PBEsol": 32.8, "HSE06": 33.1}, {"member": "Bi", "r²SCAN+rVV10": 35.2, "r²SCAN": 34.0, "PBEsol": 32.7, "LDA": 29.8, "HSE06": 32.4}, {"member": "Cr", "note": "Its own record lists a doubt. The free path's top lies at 0.06 eV a cell in PET-MAD and 0.89 in r²SCAN+rVV10, where an atom has moved 0.35 Å from the path. So the search is a poor guide here, and it wasn't tested that this saddle still joins the two states.", "r²SCAN+rVV10": 27.8, "r²SCAN": 26.2, "PBEsol": 26.6, "LDA": 24.5, "HSE06": 25.1}, {"member": "Fe", "r²SCAN+rVV10": 28.7, "r²SCAN": 26.9, "PBEsol": 28.7, "LDA": 29.1, "HSE06": 25.5}, {"member": "Pr", "r²SCAN+rVV10": 29.2, "r²SCAN": 28.1, "PBEsol": 27.3, "LDA": 24.3, "HSE06": 26.6}, {"member": "Eu", "r²SCAN+rVV10": 14.8, "r²SCAN": 15.0, "PBEsol": 15.3, "LDA": 13.2, "HSE06": 14.3}, {"member": "Tb", "r²SCAN+rVV10": 16.6, "r²SCAN": 16.8, "PBEsol": 17.0, "LDA": 14.6, "HSE06": 16.0}, {"member": "Ho", "r²SCAN+rVV10": 27.6, "r²SCAN": 27.9, "PBEsol": 27.0, "LDA": 22.6, "HSE06": 27.8}, {"member": "Tm", "r²SCAN+rVV10": 26.8, "r²SCAN": 27.3, "PBEsol": 26.5, "LDA": 21.7, "HSE06": 27.3}], "agreement": {"margin": 2.0, "all methods": {"on_each_member's_sign": {"agree": 23, "disagree": 0}, "on_each_pair's_order": {"agree": 115, "disagree": 29, "too_close_to_tell": 109}}, "HSE06 against r²SCAN+rVV10": {"on_each_member's_sign": {"agree": 23, "disagree": 0}, "on_each_pair's_order": {"agree": 146, "disagree": 0, "too_close_to_tell": 107}, "mean_difference": -0.874, "mean_absolute_difference_as_percent_of_the_mean_size": 5.0, "mean_absolute_difference_in_changes_between_members_as_percent_of_their_mean_size": 23.0}, "r²SCAN against r²SCAN+rVV10": {"on_each_member's_sign": {"agree": 22, "disagree": 0}, "on_each_pair's_order": {"agree": 123, "disagree": 0, "too_close_to_tell": 108}, "mean_difference": -0.409, "mean_absolute_difference_as_percent_of_the_mean_size": 3.0, "mean_absolute_difference_in_changes_between_members_as_percent_of_their_mean_size": 19.7}, "PBEsol against r²SCAN+rVV10": {"on_each_member's_sign": {"agree": 22, "disagree": 0}, "on_each_pair's_order": {"agree": 123, "disagree": 0, "too_close_to_tell": 108}, "mean_difference": -0.636, "mean_absolute_difference_as_percent_of_the_mean_size": 3.0, "mean_absolute_difference_in_changes_between_members_as_percent_of_their_mean_size": 19.9}, "LDA against r²SCAN+rVV10": {"on_each_member's_sign": {"agree": 21, "disagree": 0}, "on_each_pair's_order": {"agree": 88, "disagree": 20, "too_close_to_tell": 102}, "mean_difference": -3.46, "mean_absolute_difference_as_percent_of_the_mean_size": 15.1, "mean_absolute_difference_in_changes_between_members_as_percent_of_their_mean_size": 50.4}}}, {"quantity": "the polarisation that reverses by the tetragonal structure, in μC/cm²", "methods_and_checks": ["DFT, from structures that the learned potential PET-MAD proposed. Each semilocal functional has its own relaxations, and any other method is a single point on those of r²SCAN+rVV10. The nearest checks against measurements follow, for r²SCAN+rVV10. The polarisation by the tetragonal route, against spontaneous ones inferred from Y-doped HfO2 films: 12% off on 3 values (mark 20%). This met our marks. That polarisation, against √3 times the remanent one of (111) HfO2 films with Ce, Y or Zr: 2.1 times as large on 5 values (mark 20%); the changes are 46% off; 2 of 2 go the right way. This missed our marks. A remanent value counts only the part of a film that is polar and switches."], "members": [{"member": "Al", "note": "No value, as the reversed state relaxed to a structure nearer to the tetragonal phase."}, {"member": "Y", "r²SCAN+rVV10": 48.0, "r²SCAN": 46.2, "PBEsol": 48.8, "LDA": 50.2}, {"member": "La", "r²SCAN+rVV10": 45.4, "r²SCAN": 43.7, "PBEsol": 46.2, "LDA": 45.3}, {"member": "Gd", "r²SCAN+rVV10": 47.7, "r²SCAN": 46.1, "PBEsol": 48.6, "LDA": 49.7}, {"member": "Ga", "note": "No value, as the reversed state relaxed to a structure nearer to the tetragonal phase."}, {"member": "Sc", "r²SCAN+rVV10": 49.6, "r²SCAN": 47.8, "PBEsol": 50.3, "LDA": 52.0}, {"member": "B", "r²SCAN+rVV10": 45.6, "r²SCAN": 44.3, "PBEsol": 46.3, "LDA": 47.4}, {"member": "In", "r²SCAN+rVV10": 49.5, "r²SCAN": 47.7, "PBEsol": 50.2, "LDA": 51.9}, {"member": "Nd", "r²SCAN+rVV10": 46.8, "r²SCAN": 45.0, "PBEsol": 47.6, "LDA": 48.4}, {"member": "Sm", "r²SCAN+rVV10": 47.3, "r²SCAN": 45.4, "PBEsol": 48.1, "LDA": 49.3}, {"member": "Dy", "r²SCAN+rVV10": 48.0, "r²SCAN": 46.2, "PBEsol": 48.8, "LDA": 50.3}, {"member": "Er", "r²SCAN+rVV10": 48.3, "r²SCAN": 46.6, "PBEsol": 49.1, "LDA": 50.6}, {"member": "Yb", "r²SCAN+rVV10": 48.6, "r²SCAN": 46.9, "PBEsol": 49.4, "LDA": 50.9}, {"member": "Lu", "r²SCAN+rVV10": 48.8, "r²SCAN": 47.1, "PBEsol": 49.6, "LDA": 51.2}, {"member": "Sb", "r²SCAN+rVV10": 45.0, "r²SCAN": 42.8, "PBEsol": 46.3, "LDA": 48.3}, {"member": "Bi", "r²SCAN+rVV10": 46.7, "r²SCAN": 44.8, "PBEsol": 47.6, "LDA": 48.4}, {"member": "Cr", "r²SCAN+rVV10": 47.2, "r²SCAN": 44.4, "PBEsol": 47.5, "LDA": 49.6}, {"member": "Fe", "r²SCAN+rVV10": 47.2, "r²SCAN": 44.9, "PBEsol": 48.5, "LDA": 50.2}, {"member": "Pr", "r²SCAN+rVV10": 46.6, "r²SCAN": 44.7, "PBEsol": 47.3, "LDA": 47.8}, {"member": "Eu", "r²SCAN+rVV10": 47.3, "r²SCAN": 45.7, "PBEsol": 48.3, "LDA": 49.2}, {"member": "Tb", "r²SCAN+rVV10": 47.9, "r²SCAN": 46.3, "PBEsol": 48.8, "LDA": 50.0}, {"member": "Ho", "r²SCAN+rVV10": 48.2, "r²SCAN": 46.4, "PBEsol": 48.9, "LDA": 50.4}, {"member": "Tm", "r²SCAN+rVV10": 48.5, "r²SCAN": 46.7, "PBEsol": 49.3, "LDA": 50.8}], "agreement": {"margin": 0.3, "all methods": {"on_each_member's_sign": {"agree": 21, "disagree": 0}, "on_each_pair's_order": {"agree": 160, "disagree": 9, "too_close_to_tell": 41}}, "r²SCAN against r²SCAN+rVV10": {"on_each_member's_sign": {"agree": 21, "disagree": 0}, "on_each_pair's_order": {"agree": 172, "disagree": 2, "too_close_to_tell": 36}, "mean_difference": -1.83, "mean_absolute_difference_as_percent_of_the_mean_size": 3.9, "mean_absolute_difference_in_changes_between_members_as_percent_of_their_mean_size": 20.8}, "PBEsol against r²SCAN+rVV10": {"on_each_member's_sign": {"agree": 21, "disagree": 0}, "on_each_pair's_order": {"agree": 169, "disagree": 0, "too_close_to_tell": 41}, "mean_difference": 0.824, "mean_absolute_difference_as_percent_of_the_mean_size": 1.7, "mean_absolute_difference_in_changes_between_members_as_percent_of_their_mean_size": 14.3}, "LDA against r²SCAN+rVV10": {"on_each_member's_sign": {"agree": 21, "disagree": 0}, "on_each_pair's_order": {"agree": 170, "disagree": 4, "too_close_to_tell": 36}, "mean_difference": 2.08, "mean_absolute_difference_as_percent_of_the_mean_size": 4.4, "mean_absolute_difference_in_changes_between_members_as_percent_of_their_mean_size": 47.1}}}, {"quantity": "the polarisation that reverses across the cation planes, in μC/cm²", "methods_and_checks": ["DFT, from structures that the learned potential PET-MAD proposed. Each semilocal functional has its own relaxations, and any other method is a single point on those of r²SCAN+rVV10. The nearest checks against measurements follow, for r²SCAN+rVV10. The polarisation by the tetragonal route, against spontaneous ones inferred from Y-doped HfO2 films: 12% off on 3 values (mark 20%). This met our marks. That polarisation, against √3 times the remanent one of (111) HfO2 films with Ce, Y or Zr: 2.1 times as large on 5 values (mark 20%); the changes are 46% off; 2 of 2 go the right way. This missed our marks. A remanent value counts only the part of a film that is polar and switches."], "members": [{"member": "Al", "r²SCAN+rVV10": 73.8, "r²SCAN": 75.2, "PBEsol": 72.2, "LDA": 72.3}, {"member": "Y", "r²SCAN+rVV10": 66.6, "r²SCAN": 67.9, "PBEsol": 66.5, "LDA": 66.8}, {"member": "La", "r²SCAN+rVV10": 65.4, "r²SCAN": 66.8, "PBEsol": 65.7, "LDA": 65.7}, {"member": "Gd", "r²SCAN+rVV10": 67.6, "r²SCAN": 68.6, "PBEsol": 67.4, "LDA": 68.1}, {"member": "Ga", "r²SCAN+rVV10": 71.8, "r²SCAN": 73.2, "PBEsol": 70.9, "LDA": 71.3}, {"member": "Sc", "r²SCAN+rVV10": 66.4, "r²SCAN": 67.6, "PBEsol": 66.2, "LDA": 66.4}, {"member": "B", "r²SCAN+rVV10": 62.5, "r²SCAN": 63.3, "PBEsol": 62.5, "LDA": 63.0}, {"member": "In", "r²SCAN+rVV10": 67.2, "r²SCAN": 68.4, "PBEsol": 67.0, "LDA": 67.2}, {"member": "Nd", "r²SCAN+rVV10": 65.7, "r²SCAN": 67.3, "PBEsol": 66.0, "LDA": 66.0}, {"member": "Sm", "r²SCAN+rVV10": 66.1, "r²SCAN": 67.6, "PBEsol": 66.2, "LDA": 66.3}, {"member": "Dy", "r²SCAN+rVV10": 66.5, "r²SCAN": 67.7, "PBEsol": 66.3, "LDA": 66.6}, {"member": "Er", "r²SCAN+rVV10": 66.5, "r²SCAN": 67.7, "PBEsol": 66.3, "LDA": 66.6}, {"member": "Yb", "r²SCAN+rVV10": 66.5, "r²SCAN": 67.7, "PBEsol": 66.3, "LDA": 66.6}, {"member": "Lu", "r²SCAN+rVV10": 66.4, "r²SCAN": 67.6, "PBEsol": 66.2, "LDA": 66.4}, {"member": "Sb", "r²SCAN+rVV10": 68.4, "r²SCAN": 69.8, "PBEsol": 68.0, "LDA": 67.8}, {"member": "Bi", "r²SCAN+rVV10": 66.3, "r²SCAN": 67.7, "PBEsol": 66.1, "LDA": 65.9}, {"member": "Cr", "r²SCAN+rVV10": 73.1, "r²SCAN": 74.7, "PBEsol": 73.1, "LDA": 73.1}, {"member": "Fe", "r²SCAN+rVV10": 67.8, "r²SCAN": 69.2, "PBEsol": 67.3, "LDA": 67.3}, {"member": "Pr", "r²SCAN+rVV10": 65.4, "r²SCAN": 67.0, "PBEsol": 65.8, "LDA": 65.8}, {"member": "Eu", "r²SCAN+rVV10": 67.9, "r²SCAN": 68.8, "PBEsol": 67.5, "LDA": 68.5}, {"member": "Tb", "r²SCAN+rVV10": 67.5, "r²SCAN": 68.5, "PBEsol": 67.2, "LDA": 67.9}, {"member": "Ho", "r²SCAN+rVV10": 66.5, "r²SCAN": 67.7, "PBEsol": 66.3, "LDA": 66.7}, {"member": "Tm", "r²SCAN+rVV10": 66.5, "r²SCAN": 67.7, "PBEsol": 66.3, "LDA": 66.6}], "agreement": {"margin": 0.3, "all methods": {"on_each_member's_sign": {"agree": 23, "disagree": 0}, "on_each_pair's_order": {"agree": 181, "disagree": 5, "too_close_to_tell": 67}}, "r²SCAN against r²SCAN+rVV10": {"on_each_member's_sign": {"agree": 23, "disagree": 0}, "on_each_pair's_order": {"agree": 194, "disagree": 0, "too_close_to_tell": 59}, "mean_difference": 1.27, "mean_absolute_difference_as_percent_of_the_mean_size": 1.9, "mean_absolute_difference_in_changes_between_members_as_percent_of_their_mean_size": 9.8}, "PBEsol against r²SCAN+rVV10": {"on_each_member's_sign": {"agree": 23, "disagree": 0}, "on_each_pair's_order": {"agree": 186, "disagree": 1, "too_close_to_tell": 66}, "mean_difference": -0.222, "mean_absolute_difference_as_percent_of_the_mean_size": 0.5, "mean_absolute_difference_in_changes_between_members_as_percent_of_their_mean_size": 16.0}, "LDA against r²SCAN+rVV10": {"on_each_member's_sign": {"agree": 23, "disagree": 0}, "on_each_pair's_order": {"agree": 192, "disagree": 2, "too_close_to_tell": 59}, "mean_difference": 0.0217, "mean_absolute_difference_as_percent_of_the_mean_size": 0.5, "mean_absolute_difference_in_changes_between_members_as_percent_of_their_mean_size": 19.3}}}]}